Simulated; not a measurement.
{"formula": "BaRu2Si2", "space_group": "Fddd", "property": "optical response and colour of a metal", "method": {"name": "r²SCAN", "program": "dft", "known_error": "In our tests on 21 metals, its reflectance near 633 nm missed the measured one by 4 percentage points in the median, but by 19 to 28 in copper, TiN and AuAl₂, and in an earlier test by 38 in VN."}, "notes": ["The spectrum is that of independent particles, without local fields or spin–orbit coupling. The free electrons' damping isn't calculated, but taken as 0.1 eV. The transitions between bands are smeared by 0.1 eV, and their lifetimes, which would smooth peaks and dips, are left out.", "A reflectance is a flat surface's at normal incidence, and the colour is that of its mirror reflection in daylight. They and ε are means over polarisations. The film is free-standing and has that mean ε, and the sunlight is AM1.5G. The sphere is far smaller than the wavelength, and a value for a range is a mean over photon energy. The dip is the lowest clear local minimum from 390 to 750 nm, and its place is only rough.", "The lowest plasmon is taken as the first energy at which ε₁ rises through zero with an ε₂ under 2, or under 5 if that zero is sharp. The strongest peak of energy loss can lie far higher. Over 8 eV ε₁ often grazes zero, so the plasmon can be many eV wide, and another zero could have counted. Its energy hasn't been tested against measurement."], "structure": {"origin_choice": 2, "cell": {"a": 6.472, "b": 10.394, "c": 12.094}, "sites": [["Ba", "8a", 0.125, 0.125, 0.125], ["Ru", "16g", 0.125, 0.125, 0.4988], ["Si", "16f", 0.125, 0.4511, 0.125]], "relaxed_in": "r²SCAN", "starting_structure": "a calculated one from the Alexandria database"}, "values": {"unscreened_plasma_energy_of_free_electrons_eV": 2.11, "least_unscreened_plasma_energy_over_polarisations_eV": 1.56, "polarisation_of_plasmon_and_onset": "along b", "lowest_plasmon_eV": 12.55, "interband_onset_eV": null, "reflectance_percent": {"450 nm": 47, "550 nm": 47, "633 nm": 41, "650 nm": 41}, "permittivity_at_633_nm": {"ε1": 8.0, "ε2": 14}, "dip_in_reflectance": {"wavelength_nm": 630, "reflectance_percent": 41}, "interband_ε2": {"0.5 eV": 38, "0.75 eV": 27, "1 eV": 23, "1.25 eV": 17, "1.5 eV": 14, "2 eV": 14, "3 eV": 9.9, "5 eV": 6.9}, "colour_CIELAB": {"L*": 74, "a*": -6, "b*": -1, "C*": 6}, "sunlight_absorbed_by_an_opaque_piece_percent": 53, "daylight_through_a_10_nm_film_percent": 27, "width_of_hyperbolic_range_eV": 0.0, "absorption_of_a_small_sphere_in_water_um2_per_um3": {"400 to 700 nm": 16, "700 to 1350 nm": 6.7}, "mean_interband_ε2_from_800_to_2500_nm": 23}, "ground_state": {"method": "r²SCAN", "program": "dft", "energy_above_hull_meV_per_atom": 0, "magnetic_order": "none"}, "notes_on_the_results": {"notes": ["The free electrons' plasma energy is 2.11 eV (2.2 along a, 2.4 along b and 1.6 along c). The plasmon is given for light polarised along b, where the crystal conducts best. That polarisation's ε₁ first rises through zero at 0.33 eV, but with an ε₂ of 44 that is too damped to count as a plasmon. The lowest zero that is sharp, or has little loss, is the plasmon at 12.55 eV.", "Up to 8 eV, the mean ε₂ of the transitions between bands has local peaks of 39 at 0.5 eV and 18 at 2.3 eV. For light polarised along b, the ε₂ of the transitions between bands is already over 1 at 0.3 eV, the lowest energy that is looked at, so no onset is given. A clear window, in which it stays under 1 just above the plasmon, is looked for only where the plasmon lies under 5 eV.", "At 633 nm, by axis, ε is 5.8 + 11i along a, 7.3 + 9.3i along b and 11 + 22i along c. Depending on the polarisation, it reflects 39% along a, 35% along b and 50% along c, a contrast of 15 points.", "The absorption of a small sphere of it in water has no strong, clear peak between 0.5 and 5 eV, but rises to 46 μm² per μm³ by 5 eV. The sphere's plasmon needs ε₁ near −3.5 and a small ε₂.", "From 2.33 eV to 3.32 eV, ε₁ is negative for one polarisation and positive for another, and that is the widest of several such stretches. But to count as hyperbolic it has to be larger in size than ε₂ in both, and no such range is 0.05 eV wide. Within that stretch it comes nearest at 2.95 eV, where ε is −0.37 + 8.7i along a, 2.5 + 11i along b and −2.6 + 11i along c."]}, "run_times": {"this_property": ["r²SCAN single point with independent-particle optics (10 atoms, 7×7×7 k-mesh, 89 empty bands, k·p interpolation between the k-points): 19 min on 4 vCPUs (AMD EPYC)."]}}